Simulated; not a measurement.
{"formula": "K4PH", "space_group": "C2/c", "property": "orbital make-up of the electronic states", "method": {"name": "r²SCAN+rVV10, with Löwdin's projections of the states", "program": "our DFT code", "known_error": "In our tests on 61 crystals, our DFT code and VASP agreed within 0.05 eV on a centre and 1 point on a share nine times in ten, but another choice of orbitals often changes a share by 10 to 60% of itself, and typically moves a centre by 0.1 eV, or by 0.3 for an early metal's d and 0.7 for a metal's p."}, "notes": ["Our DFT code projects the states on free atoms' orbitals, made orthogonal by Löwdin's method, and our own script averages over energy, so counts and shares are approximate.", "A shell's centre is the mean energy of the middle 80% of its filled states, over all its element's atoms, and its marks are the means around their 10% and 90% points. Its count includes its share of the bonds, so a formally empty shell has one too.", "Energies are from the valence-band top, and states are counted down to −12 eV, or −17 for K 3p and P 3p. A shell may have gaps between its marks, so its centre is a mean and needn't be a level. Weight in a distant band can pull a mark far out, and the centre too.", "The shares of the highest filled and the lowest empty state are means over any states that are degenerate with them. Those within 0.3 eV can differ, since a flatter band nearby can outweigh that state."], "caution": "Some of these results are doubtful; see the notes after them.", "structure": {"cell": {"a": 9.632, "b": 15.564, "c": 7.085, "beta": 128.26}, "sites": [["K", "8f", 0.1411, 0.2063, 0.1222], ["K", "8f", 0.2313, 0.4729, 0.2595], ["P", "4e", 0, 0.6319, 0.25], ["H", "4e", 0, 0.0769, 0.25]], "relaxed_in": "r²SCAN+rVV10", "starting_structure": "a calculated one from the Alexandria database"}, "values": {"filled_shells": {"K 3p": {"electrons_per_atom": 6.0, "centre_eV": -14.8, "lower_mark_eV": -15.0, "upper_mark_eV": -14.6}, "P 3p": {"electrons_per_atom": 4.7, "centre_eV": -0.37, "lower_mark_eV": -0.7, "upper_mark_eV": -0.1}, "H 1s": {"electrons_per_atom": 1.6, "centre_eV": -2.58, "lower_mark_eV": -2.8, "upper_mark_eV": -1.9}}, "shares_within_0.3_eV_of_the_valence_band_top_percent": {"P 3p": 88, "the rest": 11}, "shares_within_0.3_eV_of_the_conduction_band_bottom_percent": {"P 3p": 18, "H 1s": 6, "the rest": 77}, "shares_of_the_highest_filled_state_percent": {"P 3p": 93, "the rest": 7}, "shares_of_the_lowest_empty_state_percent": {"H 1s": 7, "P 3p": 3, "the rest": 90}}, "ground_state": {"method": "r²SCAN+rVV10", "program": "our DFT code", "energy_above_hull_meV_per_atom": 56, "magnetic_order": "none"}, "notes_on_the_results": {"notes": ["The highest energy at which K 3p holds most of the states is −14.52 eV, and the next band begins 6.55 eV above that.", "The rest of the states lies in shells that aren't named, such as most elements' outer s, or in no orbital, as between the atoms. At the conduction-band bottom it is so large that the named shells are a poor description. Most metals' empty p shells aren't projected on, so their neighbours' counts and shares take in part of that weight.", "The remaining notes are on the crystal's structure and ground state.", "At its size, the gap in r²SCAN+rVV10 is typically 20 to 40% too narrow, by our tests, and can be under half the real one."]}, "run_times": {"this_property": ["Our DFT code, r²SCAN+rVV10 single point with density of states (12 atoms, 5×5×5 k-mesh, 9×9×9 k-mesh for the density of states): 57 s on 16 vCPUs (Intel Xeon)."]}}